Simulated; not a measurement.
{"material": "amorphous SiO₂/largely crystalline HfO₂ with an oxide layer of 50% Mo and 50% Y", "family": "dipole layers between amorphous silica and largely crystalline hafnia", "design": {"dopant": "Y", "codopant": "Mo", "share": 50}, "added_cations_1e14_per_cm2": {"Mo": 3.63, "Y": 3.63}, "method": "Learned potentials made this structure. NEP89 quenched the two films, and PET-MAD relaxed them, and then, with every mass set to 25 u, melted the middle of the stack at 5000 K, held it at 3200 K for 4.5 ps, cooled it to 1400 K in 9 ps and then to 100 K, and relaxed it. r²SCAN at 500 eV (PAW, Γ point, dipole correction) then relaxed it for up to 12 steps, towards 0.12 eV/Å. Atoms tagged 0 stayed where the potentials put them, and those tagged 2 moved as one body. The undoped stacks' and crystalline oxides' values were calculated beforehand in the DFT code, with the same PAW files. A threshold shift is the vacuum step of a blank, which is the same stack with a layer of HfO₂, less this stack's.", "check_against_measurements": "This method missed its check: for six elements, differences between mean shifts were 0.32 V off, where 0.25 was allowed and predicting no change gives 0.44. That supports a large change's direction, and not its size. The other quantities are unchecked. No measured shift was compared for Mo. Measured with Y alone, in other stacks: −0.14 V for 0.1 nm of its oxide, and −0.22 V for 0.7 nm (Zheng et al., IEEE Transactions on Electron Devices, 2022).", "limits": "There is no silicon channel, gate metal or fixed charge, and the layer was put at the interface by hand. The potentials have no explicit long-range electrostatics. PET-MAD's energies favour large dipoles more than r²SCAN's do, so it probably exaggerates differences between layers. The slab's free faces can set its gap. The melt's height is fixed by an assumed volume for each oxide, which the added thickness mostly repeats.", "note": "This is one small glass. Its step scatters from glass to glass by 0.6 to 1.2 V, depending on the layer, so only the mean of many is a prediction. A state's shares are as the DFT code divides it among the atoms, and another division would give other shares.", "zero_of_the_shifts": "The blank only adds HfO₂ to HfO₂, which should shift nothing, yet its vacuum step lies 0.26 ± 0.05 V from that of the stack with no layer, for an unknown cause. So the zero of these shifts is unsure by about that much, and those from the blank were mostly more negative than the measured ones. This layer's mean shift is negative from the blank and positive from the stack with no layer, so the calculation doesn't show which way it moves a threshold.", "threshold_shift_of_all_cells_V": {"mean": -0.226, "standard_error": 0.074, "cells": 128, "mean_from_the_stack_with_no_layer": 0.039}, "r2SCAN": {"vacuum_step_hafnia_less_silica_eV": -1.78, "slab_gap_eV": 1.885, "highest_filled_state_shares": {"Si": 0.04, "O": 0.95, "Hf": 0.0, "Y": 0.01, "Mo": 0.0}, "lowest_empty_state_shares": {"Si": 0.02, "O": 0.37, "Hf": 0.0, "Y": 0.01, "Mo": 0.6}, "threshold_shift_V": -0.052, "largest_force_left_eV_per_angstrom": 0.095, "dopants": {"Mo": {"effective_coordination_number": 4.24, "oxygen_bond_angstrom": 1.81, "share_of_its_oxygens_on_Si": 0.22, "share_of_its_oxygens_on_Hf": 0.44}, "Y": {"effective_coordination_number": 5.96, "oxygen_bond_angstrom": 2.273, "share_of_its_oxygens_on_Si": 0.26, "share_of_its_oxygens_on_Hf": 0.48}}, "Si_O_Si_bridges": 43, "oxygens_on_one_Si": 10, "O_O_bonds": 0}, "structure_from_the_learned_potentials": {"cell_angstrom": [10.5, 10.5, 30.0], "elements": "Si O O O O Si O Si O O O O O O O O Si O O O O Si Si O Si Si Si Si O O O O O O O O O Si O O O Si Si O O O Si O Si Si Si Si O O Si O O O O O O O Si Si O O Si Si O Si O O Hf O O O Hf O O Hf O Hf Hf Hf O O O Hf Hf Hf O O O O O O O O O O O Hf O Hf Hf O O O Hf Hf O Hf O Hf O O O O O Hf Hf O O O O O Hf O O O O Hf Hf O Hf O O O O O O O Hf Hf O Y O O O Mo O O O O O O O O O Mo O Y Y O O O Y Mo Mo O", "tags": "11111001100110100000000001110111011111111100100110011011011010110000000121211111112121121212121212212222112111111121222221222111221221112222122211111111111111111111111111", "positions_angstrom": [[1.412, 9.169, 11.409], [6.724, 5.244, 11.848], [8.206, 9.964, 12.89], [2.336, 7.67, 11.32], [4.32, 0.274, 10.493], [8.188, 0.898, 6.86], [1.486, 5.811, 5.211], [4.871, 0.997, 11.908], [0.72, 5.897, 12.28], [5.612, 6.841, 7.207], [10.018, 4.666, 8.47], [8.118, 3.321, 10.176], [9.139, 4.662, 13.263], [2.063, 1.444, 7.831], [8.806, 9.474, 10.262], [3.98, 1.221, 5.882], [5.26, 0.381, 6.453], [0.76, 6.857, 7.526], [5.217, 0.581, 8.053], [10.128, 4.132, 5.964], [8.543, 2.496, 7.186], [6.962, 6.324, 8.006], [1.515, 7.2, 6.12], [6.756, 0.891, 6.048], [4.861, 9.972, 9.162], [2.037, 6.051, 11.332], [9.51, 2.479, 10.583], [7.807, 1.041, 12.715], [9.312, 0.175, 5.886], [2.169, 9.845, 12.607], [9.023, 5.615, 10.812], [3.067, 4.954, 12.041], [3.102, 7.544, 6.334], [10.424, 8.664, 11.924], [3.917, 3.823, 14.506], [0.008, 9.156, 16.034], [6.233, 9.317, 9.724], [7.995, 2.27, 15.703], [1.401, 10.14, 10.039], [10.341, 1.69, 9.399], [6.675, 5.466, 9.344], [6.639, 6.809, 12.395], [1.259, 4.335, 5.924], [4.125, 8.691, 8.468], [1.648, 5.65, 9.796], [7.865, 5.227, 7.14], [2.407, 1.551, 6.2], [7.795, 7.706, 11.703], [10.014, 4.941, 11.89], [0.943, 5.465, 8.347], [9.067, 4.085, 7.219], [7.714, 9.177, 9.137], [4.716, 0.07, 13.192], [0.387, 9.993, 7.75], [8.835, 8.945, 11.777], [7.678, 1.804, 14.167], [1.448, 0.438, 5.505], [9.067, 1.56, 11.823], [5.19, 7.383, 12.438], [7.754, 7.709, 8.439], [0.039, 3.556, 11.251], [8.077, 10.421, 8.205], [7.605, 4.851, 10.52], [3.366, 3.585, 12.947], [0.643, 8.482, 5.567], [5.111, 9.277, 6.128], [0.287, 9.986, 6.127], [4.492, 8.036, 7.012], [2.027, 2.975, 5.467], [0.948, 0.635, 8.751], [1.867, 4.512, 7.427], [4.159, 2.496, 12.051], [8.432, 9.654, 23.251], [8.528, 7.814, 19.164], [4.551, 9.647, 24.737], [8.782, 2.653, 20.954], [10.044, 0.936, 20.66], [1.157, 1.522, 16.085], [6.786, 2.612, 16.77], [2.439, 6.006, 19.136], [6.22, 0.75, 19.101], [4.672, 7.844, 20.726], [0.597, 0.893, 24.348], [2.196, 9.774, 19.465], [7.316, 0.905, 22.968], [6.009, 6.073, 20.998], [8.903, 0.55, 18.927], [5.848, 0.9, 24.361], [7.361, 6.111, 19.494], [3.189, 6.138, 23.257], [0.934, 1.083, 18.899], [1.742, 9.64, 24.775], [5.955, 9.517, 20.881], [4.551, 6.142, 24.738], [3.441, 6.045, 21.033], [1.743, 6.138, 24.775], [0.773, 9.748, 20.945], [6.996, 6.154, 24.789], [1.746, 2.639, 24.774], [8.737, 6.077, 21.094], [4.601, 4.398, 22.773], [0.599, 7.891, 24.352], [4.597, 0.895, 22.776], [0.598, 4.391, 24.351], [2.283, 2.646, 19.485], [6.519, 9.119, 17.327], [4.554, 2.65, 24.73], [3.556, 4.269, 19.108], [4.914, 4.339, 20.678], [10.037, 8.059, 20.508], [6.624, 4.527, 14.98], [4.916, 0.859, 20.674], [2.522, 9.464, 17.249], [10.121, 4.446, 20.604], [9.844, 0.905, 22.764], [3.457, 2.679, 21.139], [9.848, 7.899, 22.768], [4.601, 7.89, 22.779], [9.801, 9.654, 24.722], [5.848, 4.4, 24.363], [8.434, 6.154, 23.256], [5.971, 2.631, 20.818], [7.319, 7.902, 22.971], [6.997, 2.652, 24.783], [6.994, 9.652, 24.78], [8.678, 9.68, 21.063], [10.323, 0.259, 17.357], [1.036, 4.273, 18.891], [2.07, 0.89, 22.96], [9.802, 6.148, 24.73], [8.905, 1.121, 16.373], [8.432, 2.655, 23.252], [3.187, 9.641, 23.258], [3.478, 9.663, 21.147], [7.245, 9.529, 19.314], [3.079, 7.944, 19.381], [9.846, 4.402, 22.767], [2.075, 7.889, 22.967], [7.319, 4.407, 22.972], [2.071, 4.39, 22.962], [0.789, 2.68, 20.869], [9.804, 2.65, 24.724], [5.85, 7.898, 24.366], [3.187, 2.642, 23.253], [6.808, 6.271, 17.027], [5.194, 4.218, 16.699], [2.218, 7.816, 15.049], [9.194, 6.236, 15.788], [3.435, 0.924, 19.258], [8.163, 5.318, 14.673], [0.716, 6.343, 20.324], [5.941, 7.689, 19.138], [8.859, 4.585, 18.957], [6.488, 1.303, 11.811], [1.243, 6.63, 17.445], [6.167, 4.466, 18.925], [7.379, 6.759, 13.911], [8.932, 3.65, 15.751], [4.158, 6.427, 17.543], [5.591, 7.578, 17.01], [5.008, 7.928, 15.411], [3.802, 8.696, 13.411], [10.199, 4.864, 17.167], [1.322, 4.31, 15.797], [0.41, 8.965, 18.625], [1.991, 2.808, 13.559], [7.392, 2.561, 19.076], [1.458, 8.24, 16.536], [2.189, 2.856, 15.436], [3.4, 2.826, 16.8]]}, "structure_after_r2SCAN": {"cell_angstrom": [10.5, 10.5, 30.0], "elements": "Si O O O O Si O Si O O O O O O O O Si O O O O Si Si O Si Si Si Si O O O O O O O O O Si O O O Si Si O O O Si O Si Si Si Si O O Si O O O O O O O Si Si O O Si Si O Si O O Hf O O O Hf O O Hf O Hf Hf Hf O O O Hf Hf Hf O O O O O O O O O O O Hf O Hf Hf O O O Hf Hf O Hf O Hf O O O O O Hf Hf O O O O O Hf O O O O Hf Hf O Hf O O O O O O O Hf Hf O Y O O O Mo O O O O O O O O O Mo O Y Y O O O Y Mo Mo O", "tags": "11111001100110100000000001110111011111111100100110011011011010110000000121211111112121121212121212212222112111111121222221222111221221112222122211111111111111111111111111", "positions_angstrom": [[1.409, 9.175, 11.385], [6.714, 5.232, 11.79], [8.243, 9.892, 12.827], [2.355, 7.698, 11.288], [4.268, 0.235, 10.474], [8.188, 0.898, 6.86], [1.486, 5.811, 5.211], [4.935, 1.031, 11.781], [0.741, 5.878, 12.242], [5.612, 6.841, 7.207], [10.018, 4.666, 8.47], [8.124, 3.309, 10.157], [9.069, 4.717, 13.145], [2.063, 1.444, 7.831], [8.829, 9.44, 10.229], [3.98, 1.221, 5.882], [5.26, 0.381, 6.453], [0.76, 6.857, 7.526], [5.217, 0.581, 8.053], [10.128, 4.132, 5.964], [8.543, 2.496, 7.186], [6.962, 6.324, 8.006], [1.515, 7.2, 6.12], [6.756, 0.891, 6.048], [4.861, 9.972, 9.162], [2.054, 6.077, 11.298], [9.533, 2.482, 10.521], [7.844, 0.936, 12.512], [9.312, 0.175, 5.886], [2.129, 9.875, 12.595], [9.037, 5.612, 10.721], [3.112, 4.969, 11.935], [3.102, 7.544, 6.334], [10.451, 8.596, 11.88], [3.871, 3.685, 14.298], [-0.001, 8.852, 15.561], [6.236, 9.324, 9.724], [7.954, 2.161, 15.411], [1.392, 10.156, 10.037], [10.356, 1.722, 9.33], [6.661, 5.452, 9.323], [6.621, 6.803, 12.302], [1.259, 4.335, 5.924], [4.125, 8.691, 8.468], [1.649, 5.67, 9.779], [7.865, 5.227, 7.14], [2.407, 1.551, 6.2], [7.845, 7.633, 11.653], [10.012, 4.958, 11.826], [0.943, 5.465, 8.347], [9.067, 4.085, 7.219], [7.712, 9.174, 9.123], [4.692, 0.23, 13.134], [0.387, 9.993, 7.75], [8.872, 8.871, 11.723], [7.633, 1.757, 13.892], [1.448, 0.438, 5.505], [9.132, 1.465, 11.69], [5.2, 7.448, 12.214], [7.754, 7.709, 8.439], [0.037, 3.553, 11.228], [8.077, 10.421, 8.205], [7.61, 4.842, 10.48], [3.458, 3.548, 12.703], [0.643, 8.482, 5.567], [5.111, 9.277, 6.128], [0.287, 9.986, 6.127], [4.492, 8.036, 7.012], [2.027, 2.975, 5.467], [0.948, 0.635, 8.751], [1.867, 4.512, 7.427], [4.399, 2.599, 11.797], [8.599, 9.302, 22.714], [8.672, 7.459, 18.659], [4.718, 9.295, 24.2], [8.946, 2.297, 20.456], [10.216, 0.606, 20.132], [1.178, 1.063, 15.484], [6.693, 2.32, 16.421], [2.618, 5.671, 18.585], [6.379, 0.398, 18.609], [4.807, 7.52, 20.203], [0.764, 0.541, 23.811], [2.332, 9.433, 18.898], [7.484, 0.553, 22.431], [6.157, 5.764, 20.526], [9.037, 0.177, 18.455], [6.016, 0.548, 23.824], [7.518, 5.77, 19.046], [3.356, 5.786, 22.72], [1.066, 0.729, 18.308], [1.909, 9.288, 24.238], [6.1, 9.167, 20.381], [4.718, 5.79, 24.202], [3.592, 5.697, 20.482], [1.911, 5.786, 24.238], [0.932, 9.42, 20.397], [7.164, 5.802, 24.252], [1.914, 2.287, 24.238], [8.904, 5.736, 20.595], [4.768, 4.046, 22.236], [0.767, 7.539, 23.815], [4.765, 0.543, 22.239], [0.766, 4.038, 23.814], [2.459, 2.297, 18.848], [6.741, 8.772, 16.851], [4.722, 2.298, 24.193], [3.753, 3.924, 18.54], [5.07, 4.002, 20.153], [10.202, 7.718, 19.971], [6.542, 4.312, 14.628], [5.052, 0.519, 20.137], [2.59, 9.148, 16.683], [10.312, 4.094, 20.094], [10.011, 0.553, 22.227], [3.606, 2.335, 20.565], [10.016, 7.547, 22.231], [4.769, 7.538, 22.242], [9.969, 9.302, 24.185], [6.015, 4.048, 23.826], [8.602, 5.802, 22.72], [6.122, 2.288, 20.302], [7.487, 7.55, 22.434], [7.164, 2.299, 24.246], [7.161, 9.299, 24.243], [8.832, 9.317, 20.553], [10.369, -0.035, 16.817], [1.212, 3.968, 18.384], [2.238, 0.538, 22.423], [9.97, 5.796, 24.193], [8.976, 1.08, 16.051], [8.6, 2.302, 22.715], [3.354, 9.289, 22.721], [3.619, 9.327, 20.604], [7.418, 9.198, 18.845], [3.233, 7.622, 18.839], [10.013, 4.05, 22.23], [2.242, 7.537, 22.43], [7.486, 4.055, 22.436], [2.238, 4.038, 22.425], [0.959, 2.314, 20.276], [9.972, 2.298, 24.187], [6.017, 7.546, 23.829], [3.354, 2.29, 22.716], [6.93, 5.972, 16.457], [5.095, 3.902, 16.314], [2.219, 7.537, 14.529], [9.269, 6.124, 15.571], [3.593, 0.56, 18.696], [8.037, 5.269, 14.562], [0.864, 6.011, 19.79], [6.073, 7.345, 18.624], [9.006, 4.239, 18.516], [6.555, 1.131, 11.563], [1.434, 6.294, 16.915], [6.338, 4.169, 18.474], [7.254, 6.748, 13.85], [8.795, 3.579, 15.551], [4.316, 6.059, 17.099], [5.723, 7.292, 16.572], [4.966, 7.802, 15.105], [3.854, 8.772, 13.225], [10.295, 4.677, 16.759], [1.12, 3.818, 15.274], [0.548, 8.578, 18.104], [2.144, 2.569, 13.107], [7.535, 2.233, 18.583], [1.476, 7.934, 16.029], [2.154, 2.473, 14.974], [3.227, 2.482, 16.473]]}, "run_times": ["melt and quench of 2 cells with the learned potential PET-MAD, 64 runs (170 atoms): 2,051 to 5,493 s each on 4 vCPUs (AMD EPYC, Intel Xeon).", "r²SCAN relaxation, 128 runs (170 atoms): 131 to 1,350 s each on 16 vCPUs (AMD EPYC, Intel Xeon).", "HSE06 single point, 4 runs (170 atoms): 487 to 845 s each on 16 vCPUs (AMD EPYC, Intel Xeon)."]}